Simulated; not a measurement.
{"formula": "NaTlWS4", "space_group": "P2_1/m", "property": "relaxed structure and formation energy", "method": {"name": "r²SCAN+rVV10", "program": "our DFT code"}, "notes": ["A learned potential took the relaxation's first steps, and DFT finished it. No distortion of lower symmetry was looked for, except any that an order of spins or orbitals brings, so the crystal may be unstable against one.", "The values with spin–orbit coupling rest on a further run, with no atom moved. All the others leave it out. In our tests on six compounds, our DFT code and VASP differed by 0.01 eV per atom on average in the coupling's effect on the formation energy.", "The hull is built from a list of measured and predicted phases of these elements, in the same method. Most of those were relaxed by a learned potential and then loosely by DFT, which in a few left the potential's cell as it was.", "In our tests the cohesive energies of 22 transition metals missed by 0.4 eV per atom on average, and a compound carries its elements' errors in proportion.", "Without spin–orbit coupling, which lowers free atoms of Tl, Pb, Bi and Po, the cohesive energy is too high.", "A label such as S1 counts that element's sites, in the structure's order.", "The formation energy is relative to bcc Na, hcp Tl, bcc W and orthorhombic S₈.", "Our list of phases has no other structure of this formula, so none was compared.", "The gap in r²SCAN+rVV10 is typically 20 to 30% too narrow, by our tests."], "structure": {"cell": {"a": 6.64, "b": 6.821, "c": 8.571, "beta": 107.85}, "sites": [["Na", "2e", 0.2326, 0.25, 0.0481], ["Tl", "2e", 0.2643, 0.25, 0.567], ["W", "2e", 0.7889, 0.25, 0.185], ["S", "2e", 0.59, 0.25, 0.3481], ["S", "2e", 0.6018, 0.25, 0.927], ["S", "4f", -0.0002, 0.006, 0.7606]], "relaxed_in": "r²SCAN+rVV10", "before_relaxation": {"source": "a calculated one from the Alexandria database", "space_group": "P2_1/m", "cell": {"a": 6.878, "b": 6.964, "c": 8.732, "beta": 107.45}, "sites": [["Na", "2e", 0.232, 0.25, 0.0466], ["Tl", "2e", 0.256, 0.25, 0.5649], ["W", "2e", 0.7799, 0.25, 0.1821], ["S", "2e", 0.5811, 0.25, 0.3394], ["S", "2e", 0.6035, 0.25, 0.9275], ["S", "4f", 0.0146, 0.0029, 0.7625]]}}, "values": {"formation_energy_eV_per_atom": -0.769, "energy_above_hull_meV_per_atom": 25, "cohesive_energy_eV_per_atom": 4.22, "band_gap_eV": 2.04, "gap_is_direct": false, "least_direct_gap_eV": 2.09, "density_g_per_cm3": 4.85, "volume_Å3_per_atom": 26.39, "magnetic_order": "none", "formation_energy_with_spin_orbit_eV_per_atom": -0.737, "band_gap_with_spin_orbit_eV": 2.03, "least_direct_gap_with_spin_orbit_eV": 2.09, "dimensions_of_bonding": 3, "is_polar": false, "nearest_neighbours_Å": {"W–S": 2.18, "Na–S": 2.92, "Tl–S": 3.21}, "neighbours": {"Na": "8 S (6 at 2.92 to 3.11 and 2 at 3.57 Å) and 2 W at 3.49 and 3.52 Å [1 more S at 3.99 Å]", "Tl": "8 S at 3.21 to 3.56 Å", "W": "4 S (1 at 2.18 and 3 at 2.20 Å) [WS₄ tetrahedron, angles 105 to 112°]", "S1": "1 W at 2.20 Å, 1 Na at 2.92 Å and 3 Tl (1 at 3.27 and 2 at 3.56 Å)", "S2": "1 W at 2.18 Å, 3 Na (1 at 2.94 and 2 at 3.57 Å) and 1 Tl at 3.21 Å", "S3": "1 W at 2.20 Å, 2 Na at 2.98 and 3.11 Å and 2 Tl at 3.22 and 3.31 Å"}, "shortest_distances_of_other_pairs_Å": {"Tl–W": 3.79}, "lowest_mixture_of_other_formulas": [{"formula": "NaTlS2", "space_group": "R-3m", "share_of_atoms": 0.571, "formation_energy_eV_per_atom": -0.702, "structure_is_by_analogy": true}, {"formula": "WS2", "space_group": "P6_3/mmc", "share_of_atoms": 0.429, "formation_energy_eV_per_atom": -0.916, "structure_is_from": "the Materials Project"}], "energy_above_that_mixture_meV_per_atom": 25}, "notes_on_the_results": {"notes": ["Through its 8 S, Na shares faces with 2 Tl, edges with 4 Na, 2 Tl and 4 W, and corners with 2 Na and 4 Tl. Through its 8 S, Tl shares faces with 2 Na, edges with 2 Na, 4 Tl and 3 W, and corners with 4 Na, 2 Tl and 2 W. Through its 4 S, W shares edges with 4 Na and 3 Tl, and corners with 2 Tl.", "The relaxed crystal is itself among the listed phases, one from Alexandria.", "No moments survive from a start with parallel spins.", "The band gap is indirect, from a point near k = (0.37, 0, −0.3) to Γ. The least direct gap lies at Γ. Here k is in the reciprocal axes of the conventional cell."], "on_the_method": {"known_error": "On compounds with a large volume per atom in our tests, it missed measured formation enthalpies by 0.06 eV per atom and volumes by 1.7% on average. Its competing phases and elements may have used any of our builds. Put on one zero, their energies agreed within 0.13 meV per atom in nine of ten, but about one magnetic run in fifty ended in another state."}}, "run_times": {"relaxation_and_ground_state": ["The learned potential PET-MAD, first guess at the structure, which DFT may not use (14 atoms): 13 s on 4 vCPUs (AMD EPYC).", "Our DFT code, r²SCAN+rVV10 single point, 2 runs (14 atoms): 13 s (3×3×3 k-mesh) and 25 s (24 k-points, spin-polarised) on 4 vCPUs (Intel Xeon).", "Our DFT code, r²SCAN+rVV10 relaxation, 2 runs (14 atoms): 13 s (24 k-points, 8 steps) and 16 s (120 k-points, 2 steps) on 16 vCPUs (Intel Xeon).", "Our DFT code, r²SCAN+rVV10 single point with band energies, 2 runs (14 atoms, 24 k-points): 9 s (bands at 34 k-points) and 11 s (bands at 85 k-points) on 16 vCPUs (Intel Xeon).", "Our DFT code, r²SCAN+rVV10 single point with band energies, 2 runs (14 atoms, 24 k-points): 16 s (bands at 10 k-points) and 20 s (bands at 20 k-points) on 4 vCPUs (Intel Xeon).", "Our DFT code, r²SCAN+rVV10+SOC single point with band energies (14 atoms, 3×3×3 k-mesh, bands at 15 k-points): 18 s on 16 vCPUs (Intel Xeon).", "Together these used 24 vCPU-minutes."]}}